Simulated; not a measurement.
{"formula": "CsTbCdTe3", "space_group": "Cmcm", "property": "dielectric response", "method": {"name": "r²SCAN perturbation theory for the field, and r²SCAN+rVV10 finite displacements for the vibrations, at 0 K", "program": "our DFT code", "known_error": "In our tests against measurements, in r²SCAN, electronic permittivities of main-group and closed-shell compounds were typically 4% too high (65 crystals), and static ones under 20 were 4% off (85, mostly measured at room temperature), but no tested crystal had 4f in the core without being an oxide."}, "notes": ["The indices and the reflectance, at normal incidence, hold well below the gap and above the vibrations, and the polarisability is by Clausius and Mossotti's relation. A single permittivity is a mean over directions, and the single index and the reflectance follow from the mean electronic permittivity. The principal indices are listed lowest first, and the birefringence is their spread.", "Tensors have x along a and y in the plane of a and b, and a Born tensor is that of the atom at its site's listed position, with a row for each direction of the field. An element's sites are numbered in the structure's order.", "The listed frequencies are harmonic, at Γ and transverse, with each degenerate set given once. Stability away from Γ wasn't calculated.", "The values leave out spin–orbit coupling.", "The remaining notes are on the crystal's structure and ground state.", "Tb is calculated as trivalent, with its 4f electrons held in the core, so their moment and levels are left out. Its PAW file is pslibrary's, regenerated with an added f projector that was set by agreement with VASP.", "The gap in r²SCAN+rVV10 is typically 20 to 30% too narrow, by our tests.", "With spin–orbit coupling a gap in r²SCAN+rVV10 is usually too narrow, so it needn't be nearer the real one than the gap without.", "The ground state's values with spin–orbit coupling are our DFT code's without it, plus the changes that VASP finds in r²SCAN, since our DFT code can't add it with our PAW files that hold 4f electrons in the core."], "caution": "The crystal's structure or ground state is in some doubt; see the notes after the results.", "structure": {"cell": {"a": 4.502, "b": 16.719, "c": 11.79}, "sites": [["Cs", "4c", 0, 0.2516, 0.25], ["Tb", "4a", 0, 0, 0], ["Cd", "4c", 0, 0.541, 0.25], ["Te", "4c", 0, 0.9357, 0.25], ["Te", "8f", 0, 0.3748, 0.5459]], "relaxed_in": "r²SCAN+rVV10", "starting_structure": "a measured one from the Crystallography Open Database"}, "values": {"static_permittivity": 11.8, "electronic_permittivity": 6.11, "ionic_permittivity": 5.73, "refractive_index": 2.47, "principal_refractive_indices": [2.201, 2.58, 2.615], "birefringence": 0.413, "reflectance_below_the_gap": 0.18, "electronic_polarisability_Å3_per_formula_unit": 33.4, "static_permittivity_tensor": [[14.0, 0, 0], [0, 7.31, 0], [0, 0, 14.2]], "electronic_permittivity_tensor": [[6.66, 0, 0], [0, 4.85, 0], [0, 0, 6.84]], "born_charges_e": [{"site": "Cs", "mean": 1.42, "tensor": [[1.09, 0, 0], [0, 1.87, 0], [0, 0, 1.3]]}, {"site": "Tb", "mean": 3.6, "tensor": [[4.64, 0, 0], [0, 1.73, 0.31], [0, 0.26, 4.44]]}, {"site": "Cd", "mean": 1.56, "tensor": [[1.88, 0, 0], [0, 0.82, 0], [0, 0, 1.98]]}, {"site": "Te1", "mean": -2.23, "tensor": [[-2.2, 0, 0], [0, -1.19, 0], [0, 0, -3.29]]}, {"site": "Te2", "mean": -2.18, "tensor": [[-2.7, 0, 0], [0, -1.62, 0.07], [0, 0.12, -2.22]]}], "infrared_active_frequencies_cm-1": [29, 51, 55, 56, 56, 67, 69, 93, 97, 107, 122, 122, 130, 132, 163, 168], "permittivity_that_each_adds": [0.01, 0.03, 0.13, 0.08, 0.01, 0.5, 0.52, 0.0, 2.16, 1.76, 0.01, 0.0, 0.24, 0.09, 0.12, 0.07], "other_optical_frequencies_cm-1": [38, 39, 40, 47, 56, 58, 64, 86, 88, 96, 99, 108, 123, 127, 129, 142, 165], "highest_polar_longitudinal_frequency_cm-1": 173}, "ground_state": {"method": "r²SCAN+rVV10", "program": "our DFT code", "energy_above_hull_meV_per_atom": 0, "magnetic_order_without_4f_moments": "none"}, "notes_on_the_results": {"notes": ["Of the 5.73 that the ions add to the mean permittivity, 2.16 comes from the vibration at 97 cm⁻¹ (kinetic energy 55% Tb and 44% Te), 1.76 from that at 107 cm⁻¹ (52% Te, 37% Tb and 10% Cd) and 0.52 from that at 69 cm⁻¹ (78% Cs and 14% Te). The lowest vibration that adds 0.1 or more is at 55 cm⁻¹ (51% Cs, 28% Te and 20% Tb), and adds 0.13. The polar vibrations' mean frequency, weighted by what each adds and taken over inverse squares, is 90 cm⁻¹.", "The lowest optical vibration's kinetic energy is 42% Te, 30% Tb and 27% Cs, and the highest one's 48% Cd, 42% Te and 11% Tb.", "The structure's symmetry forbids piezoelectricity.", "The remaining notes are on the crystal's structure and ground state.", "The ground state's band edges weren't searched for again with spin–orbit coupling, so its gap with that may be too wide."]}, "run_times": {"this_property": ["Our DFT code, r²SCAN+rVV10 finite-difference Γ-point phonons with their ground state (12 atoms, 48 k-points): 6.2 min on 16 vCPUs (AMD EPYC).", "Our DFT code, r²SCAN DFPT permittivity and Born charges with their ground state (12 atoms, 48 k-points, 256-point k-mesh for the field's response in a reduced basis): 5.3 min on 16 vCPUs (AMD EPYC).", "Together these used 3.1 vCPU-hours."]}}